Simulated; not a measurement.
{"formula": "RbSc(SeO3)2", "space_group": "P6_3mc", "property": "relaxed structure and ground state", "method": {"name": "LDA", "program": "dft", "in_general": "The crystal is relaxed with density functional theory in a plane-wave PAW code, using LDA, the local density approximation, with spin. DFT starts from a learned potential's guess (PET-MAD or PET-OMat) where that lies near the starting structure, and from the starting structure too where the guess goes far. A few collinear magnetic orders are tried wherever a moment survives, and the relaxation keeps the starting symmetry unless such an order lowers it. All this is at 0 K, for perfectly ordered crystals, without zero-point energy, spin–orbit coupling, a Hubbard U or long-range dispersion forces.", "caveats": ["Its PAW files were made for PBE, and in tests two programs' LDA formation energies typically differed by 0.01 eV per atom, and by 0.02 in oxides."]}, "structure": {"cell": {"a": 5.568, "c": 11.403}, "sites": [["Rb", "2b", "1/3", "2/3", 0], ["Sc", "2b", "1/3", "2/3", 0.3159], ["Se", "2a", 0, 0, 0.3521], ["Se", "2b", "1/3", "2/3", 0.6489], ["O", "6c", 0.1569, 0.8431, 0.422], ["O", "6c", 0.4911, 0.5089, 0.7148]], "relaxed_in": "LDA", "starting_structure": "a measured one from the Crystallography Open Database", "before_relaxation": {"space_group": "P6_3mc", "cell": {"a": 5.593, "c": 12.233}, "sites": [["Rb", "2b", "1/3", "2/3", 0], ["Sc", "2b", "1/3", "2/3", 0.31], ["Se", "2a", 0, 0, 0.346], ["Se", "2b", "1/3", "2/3", 0.6551], ["O", "6c", 0.1559, 0.8441, 0.4097], ["O", "6c", 0.4894, 0.5106, 0.7129]]}}, "values": {"volume_Å3_per_atom": 15.31, "density_g_per_cm3": 4.17, "formation_energy_eV_per_atom": -2.024, "band_gap_eV": 4.14, "least_direct_gap_eV": 4.14, "magnetic_order": "none"}, "measured": ["Measured at 298 K: a = 5.593 Å and c = 12.233 Å (Song and Ok, Inorganic Chemistry, 2015; COD 4342920). The relaxed volume is 7.6% smaller. In the measured cell, the relaxed fractional coordinates put every atom within 0.14 Å of its measured place."], "notes_on_the_results": {"notes": ["Relaxed RbSc(SeO₃)₂: space group P6_3mc, 20 atoms in the primitive cell, 15.31 Å³ per atom, 4.17 g/cm³", "Neighbours: Rb has 9 O (6 at 2.92 and 3 at 2.98 Å) [3 more O at 3.59 Å]. Sc has 6 O (3 at 2.05 and 3 at 2.09 Å) [ScO₆ octahedron]. Se1 has 3 O at 1.71 Å [SeO₃ trigonal pyramid]. Se2 has 3 O at 1.70 Å [SeO₃ trigonal pyramid]. O1 has 1 Se at 1.71 Å, 1 Sc at 2.09 Å (Se–O–Sc 117°) and 2 Rb at 2.92 Å. O2 has 1 Se at 1.70 Å, 1 Sc at 2.05 Å (Se–O–Sc 172°) and 1 Rb at 2.98 Å. The shortest Rb–Sc distance is 3.60 Å.", "Formation energy: −2.024 eV per atom, from bcc Rb (space group Im-3m), hcp Sc (space group P6_3/mmc), trigonal Se (space group P3_121) and O₂ molecules.", "Magnetism: no moments survive from a start with parallel spins.", "Band gap (LDA): 4.14 eV, direct, at Γ."]}, "run_times": {"this_calculation": ["LDA single point, 2 runs (20 atoms): 20 s (32 k-points, spin-polarised) and 22 s (196 k-points) on 4 vCPUs (Intel Xeon).", "LDA relaxation, 2 runs (20 atoms, 32 k-points): 16 s (2 steps) and 17 s (7 steps) on 4 vCPUs (Intel Xeon).", "LDA single point with band energies, 2 runs (20 atoms, 32 k-points): 20 s (bands at 4 k-points) and 22 s (bands at 36 k-points) on 4 vCPUs (Intel Xeon).", "Together these used 7.8 vCPU-minutes."]}}